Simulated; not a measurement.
{"property": "adsorption energy beyond DFT", "adsorbate": "CH4", "adsorbate_name": "methane", "adsorbate_formula": "CH4", "surface": "bare Cu(111)", "series": ["Adsorption of the hydrides of C, N, O and F on bare Cu(111), changing the element", "Adsorption of the fluoromethanes on bare Cu(111), changing the number of F", "Adsorption of CHx on bare Cu(111), changing the number of H", "Adsorption of the straight alkanes on bare Cu(111), changing the chain's length", "Adsorption of compounds of C on bare Cu(111), changing the ligands", "Adsorption of the compounds MH4 on bare Cu(111), changing the central atom M", "Adsorption of CH4 on the close-packed faces of bare metals, changing the metal", "Adsorption of CH4 on bare Cu, changing the face", "Adsorption of CH4 on the metals, nitrides and oxides that meet in selective deposition, changing the surface"], "definition": "The energy of the slab with one adsorbate, less those of the relaxed clean slab and the free adsorbate, so that a negative one means binding. It has no zero-point, thermal or spin–orbit term.", "slab": "The slab was cut from the bulk crystal, with 4 atomic layers. The lowest 2 are held at the bulk's places. Its cell has 64 Cu, and one adsorbate on one side, which is 1.14 per nm².", "structures": "A value beyond DFT is from single points on r²SCAN+rVV10's lattice and structures, and not at its own minimum. The structure with the adsorbate is the lowest found in which it stays whole, from poses that learned potentials proposed. No atom of it is within bonding distance of the surface, and it has no ordinary hydrogen bond.", "methods": {"RPA": "Exact exchange and the RPA's correlation on PBEsol's orbitals, with PAW, cutoffs of 570 eV for the orbitals and 200 eV for the response, and the DFT code's own corrections for that cutoff and for the mesh. It takes the whole slab, without spin, in a cell 24 Å high, with a shifted 2×2 mesh, and the free adsorbate in a box. The slab has Fermi–Dirac smearing of 0.1 eV.", "the functionals": "Plane-wave PAW DFT, with a dipole correction and Gaussian smearing of 0.2 eV, extrapolated to none. r²SCAN+rVV10 relaxed the slabs at a cutoff of 570 eV with a shifted 2×2 mesh, and their energies are single points with a shifted 4×4 mesh. rev-vdW-DF2 and vdW-DF2 each relaxed the lowest structure and its references again, with no search of its own (so a looser form may be lower in it) and with the slab scaled to its own lattice, at 510 eV (570 for vdW-DF2). The free adsorbate is in a box, at Γ with 0.01 eV of smearing. The DFT code's cutoffs are the middle of a smooth edge, and its single points have its search for lower electronic states. The slab's runs have no spin."}, "known_errors": {"beyond DFT": "Against 16 measured energies of NH₃ and small organic molecules on Cu, Ag, Au and Pt, RPA erred by 0.12 eV (18%) on average, and missed our marks for changes between like cases; r²SCAN+rVV10 erred by 0.22 eV (31%) in the same cases. In tests of convergence alone, a finer mesh or a higher response cutoff moved the RPA by 0.01 eV (1%) on average.", "the functionals": "Against 16 measured energies of NH₃ and small organic molecules on Cu, Ag, Au and Pt, r²SCAN+rVV10 failed our check. It missed them by 0.22 eV on average (31% of their mean), always binding too strongly, and changes between like cases by 0.22 eV (42%). The other methods' errors in the energies were 11% in rev-vdW-DF2, 34% in vdW-DF2 and 55% in RPBE (4 cases). Against the RPA on its own structures, on Cu, Ru, Mo and TiN, r²SCAN+rVV10 bound molecules more strongly by 0.42 eV on average (44%, in 38 cases), and atoms and radicals by 0.45 eV (12%, in 17). rev-vdW-DF2 did so by 21% and 13%. In 70 random cases, two searches that were at least as thorough as this one differed by over 0.05 eV in five (by up to 1.2 eV, or about 50%), and in a sixth only one of them found a minimum with the molecule whole. So a lower structure is missed in a few per cent or more. In 25 cases, 1.3 to 2 times the area moved the energy by 0.02 eV on average (1%), and 0.19 at most. On ten metallic faces two more held layers moved CO's and O's energies by 0.06 eV on average (2%), and by 0.13 at most."}, "adsorption_energy_eV": {"RPA": -0.05, "r²SCAN+rVV10": -0.16, "rev-vdW-DF2": -0.12, "vdW-DF2": -0.12}, "agreement": "All the methods agree on the sign.", "structure": {"about": "In Å, from the slab's nearest atom, with z along the outward normal.", "cell_ang": [[10.07, 0.0, 0.0], [-5.035, 8.721, 0.0], [0.0, 0.0, 23.0]], "adsorbate": ["C -1.00 0.67 3.25", "H -0.94 0.65 4.34", "H -0.17 0.10 2.84", "H -0.94 1.70 2.91", "H -1.94 0.23 2.93"], "nearest_atoms_of_the_slab": ["Cu 0.00 0.00 0.00", "Cu -1.26 2.19 0.00", "Cu -2.52 0.00 0.00", "Cu 1.26 2.18 0.00", "Cu -1.26 -2.18 0.00", "Cu 2.52 0.00 0.00", "Cu 1.26 -2.18 0.00", "Cu -3.78 2.18 0.00", "Cu 0.00 4.36 0.00", "Cu -3.78 -2.18 0.00"]}, "run_times": ["the RPA on PBEsol's orbitals, in the DFT code (69 atoms): 131 s on one H200.", "the RPA on PBEsol's orbitals, in the DFT code (64 atoms): 138 s on one H100.", "the RPA on PBEsol's orbitals, for the free adsorbate, in the DFT code (5 atoms): 16 s on one H200."]}